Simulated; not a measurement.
{"film": "amorphous In–Zn oxide (In:Zn = 1:5)", "defect": "one added O", "method": "Plane-wave PAW DFT in our DFT code, at the one k-point (¼, ¼, ¼) and at the film's own fixed lattice. r²SCAN found the structures, with the middle of a smooth cutoff at 330 eV in the searches and then at 540 eV. HSE06, DD-PBE0 and HISS are single points at those structures, at 510 eV. DD-PBE0 has 1/ε∞ = 0.253 of exact exchange, by the film's calculated ε∞, and HISS is a double range-separated hybrid. An even number of electrons was relaxed without spin, and then tested for a lower magnetic state in r²SCAN, but in the hybrids only at a peroxide's saddles with a narrow gap. \"HSE06, relaxed\" is no single point, but has each structure converged again in HSE06. At each charge DFT relaxed starting structures about the site. Where a first round of those gave a form of the wanted sort, with an even number of electrons, a learned potential proposed more. The lowest form of that sort was taken, which needn't be the lowest in the cell. Where hops were searched, it then settled, step by step, into any lower minimum that it reaches with its charge kept, either over less than 0.2 eV or, if that minimum is no hop away, by a way no higher than its lowest hop. The film wasn't annealed about it. At −2 the added O is an oxide ion like the rest, and is taken to be the one that is left over when all O are matched to the perfect film's sites by the least movement. At 0 two O are bonded, as a peroxide. The first starts lay within about 3.5 Å of the chosen O, and were followed wherever they relaxed to. The charge −1, which has one hole within 4.2 Å of the added O, was searched from their forms. A single hole counts as trapped if two atoms have at least 0.45 of its spin in r²SCAN, by Hirshfeld's moments. r²SCAN tends to spread a hole, and to distort the film too little about it. It may find none where a hybrid would, and the hybrids' single points may bind one too weakly. That, or a missed form, would make the correlation energy U too low. So a hole was also relaxed in HSE06 directly, with the metals pushed back from one O near the defect, and the spin set there. It began from r²SCAN's lowest minimum, or from the form with no hole, and r²SCAN's starts may include its result. In \"HSE06, relaxed\", levels and comparisons between sites take the lower of the two forms, unless that hole went over 4.2 Å away. Where it's over 0.1 eV the lower, those comparisons leave out the other methods' values that involve this charge, as a film's means always do. They leave out those values in every method where HSE06's hole didn't stay at the defect, and r²SCAN's lies over 0.2 eV above one that spread or went elsewhere. A formation energy has the Fermi level at the same method's conduction edge, counts O from ½O₂ at rest, and has Kumagai and Oba's correction for a charge's images. A level (q/q′) is the Fermi level at which those charges' lowest forms tie. Unless they say otherwise, levels are counted from the same method's conduction edge in the perfect cell, with its atoms at rest, so a positive one is in the band. The valence edge is that cell's highest filled level, and a level under it means that the holes would rather be in the band. Two charges' forms may lie at different places, and what is calculated from both then includes the energy of that move. A site that has no such form, as one that traps nothing, has no value. Two sites that lead to one form count once. Each quantity is over the sites that have it in all the methods shown, if there are at least four, and a method that lacks over a fifth of its sites isn't shown. Any groups are by the metals about the defect's anion, or for a level or a filling about the O that was taken out.", "film's_making": "The film is modelled by 6 cubic, periodic and stoichiometric cells of 150 atoms, with no surface and no hydrogen of their own. A learned potential cooled each from a melt, at 30 K/ps from 1,900 to 700 K, at no pressure. Most compositions were cooled more slowly, but those like this one then tend to crystallise. 2 more of this film's cells were dropped for beginning to crystallise. r²SCAN relaxed the cells to zero pressure, though a cube keeps a shear stress of about 1 GPa, and aged them: it put a vacancy (neutral, and +2) or a proton at each O, or a hydride beside each metal atom, relaxed, undid that and relaxed again, and kept any form that was over 0.04 eV lower with no O–O or metal–metal bond. A wider search can still find lower ones. A sputtered or ALD film isn't made so, and its structure may differ.", "known_errors": {"levels": "At 30 sites of ten such defects in three compositions, r²SCAN's search was repeated with up to twice the starts and other random shakes. Of their 55 forms, 51 kept their energy within 0.05 eV. The other four differed by 0.3 to 0.5 eV (20 to 35% of r²SCAN's mean gap), two each way, so a search can miss a lower form. In cells four times as large, relaxed again in r²SCAN at the lower cutoff and with no new search, 55 formation energies moved by 0.13 eV, and 39 levels by 0.12 (root mean squares; both about 9% of that gap). Those of charged added O, of two holes and of two trapped electrons moved by up to 0.5. At the same structures, 16 r²SCAN levels differed in VASP by 0.04 eV, and 47 formation energies by 0.08 (root mean squares; 3 and 6% of that gap). From each method's conduction edge, 27 two-electron levels of added O, and of N, F or Cl in an O's place, lay on average 0.60 eV higher in r²SCAN than in the RPA with G₀W₀'s edge, and 0.42 higher in HSE06 (20 and 14% of G₀W₀'s gap). DD-PBE0's and HISS's differed from the RPA's by 2 and 4% of it (root mean squares)."}, "lab_check": {"levels": "No energy or level of this defect in an amorphous film was compared with a measurement, so those and their trends with composition are unchecked. We found no sound measured energy of a peroxide of In, Ga or Zn. In crystals, the enthalpies of making Li₂O₂, SrO₂ and BaO₂ from their metals' oxides and O₂ were compared with measured ones, at 298 K and with r²SCAN's harmonic modes. HSE06's were too high by 0.29 eV for each added O (a root mean square; 49% of their size), which misses our bar of 0.2 eV, DD-PBE0's by 49%, HISS's by 41% and r²SCAN's by 27%. HSE06's changes between metals were off by 17% of the measured changes, within our bar of 50%. HSE06's gap of amorphous InGaZnO₄ is 21% under measured ones, and DD-PBE0's and HISS's are 8 to 9% over."}, "density_g/cm³": 5.92, "sites": "12 in 6 cells, each an O that was chosen at random, apart from its cell's others", "of_which_are_in_a_lower_form_of_their_cell,_to_which_the_defect_led,_and_needn't_be_typical": 3, "of_which_had_their_hops_searched,_and_so_could_settle_lower": 11, "mean_gap_eV": {"r²SCAN": 0.91, "HSE06": 2.03, "DD-PBE0": 2.74, "HISS": 2.91, "HSE06, relaxed": 2.06}, "sites_with_a_form_from_r²SCAN's_search,_by_charge": {"0": 12, "−1": 11, "−2": 12}, "sites_with_both_even_charges,_by_the_stablest_at_the_conduction_edge": {"r²SCAN": {"−2": 12}, "HSE06": {"−2": 12}, "DD-PBE0": {"−2": 12}, "HISS": {"−2": 12}, "HSE06, relaxed": {"−2": 12}}, "the level (0/−2) from the conduction edge, in eV": {"sites": 12, "mean": {"r²SCAN": -0.59, "HSE06": -0.76, "DD-PBE0": -1.08, "HISS": -1.2, "HSE06, relaxed": -0.77}, "standard_deviation": {"r²SCAN": 0.21, "HSE06": 0.23, "DD-PBE0": 0.23, "HISS": 0.26, "HSE06, relaxed": 0.23}, "least": {"r²SCAN": -0.87, "HSE06": -1.05, "DD-PBE0": -1.37, "HISS": -1.56, "HSE06, relaxed": -1.06}, "most": {"r²SCAN": -0.22, "HSE06": -0.36, "DD-PBE0": -0.68, "HISS": -0.75, "HSE06, relaxed": -0.37}}, "the level (0/−1) from the conduction edge, in eV": {"sites": 12, "mean": {"HSE06, relaxed": -0.37}, "standard_deviation": {"HSE06, relaxed": 0.32}, "least": {"HSE06, relaxed": -0.99}, "most": {"HSE06, relaxed": 0.11}}, "the level (−1/−2) from the conduction edge, in eV": {"sites": 11, "mean": {"HSE06, relaxed": -1.14}, "standard_deviation": {"HSE06, relaxed": 0.21}, "least": {"HSE06, relaxed": -1.53}, "most": {"HSE06, relaxed": -0.69}}, "the level (0/−2) over the valence edge, in eV": {"sites": 12, "mean": {"r²SCAN": 0.32, "HSE06": 1.27, "DD-PBE0": 1.67, "HISS": 1.71, "HSE06, relaxed": 1.29}, "standard_deviation": {"r²SCAN": 0.19, "HSE06": 0.19, "DD-PBE0": 0.19, "HISS": 0.21, "HSE06, relaxed": 0.19}, "least": {"r²SCAN": 0.1, "HSE06": 1.0, "DD-PBE0": 1.39, "HISS": 1.36, "HSE06, relaxed": 1.03}, "most": {"r²SCAN": 0.64, "HSE06": 1.59, "DD-PBE0": 1.99, "HISS": 2.06, "HSE06, relaxed": 1.61}}, "the level (0/−1) over the valence edge, in eV": {"sites": 12, "mean": {"HSE06, relaxed": 1.69}, "standard_deviation": {"HSE06, relaxed": 0.3}, "least": {"HSE06, relaxed": 1.08}, "most": {"HSE06, relaxed": 2.1}}, "the level (−1/−2) over the valence edge, in eV": {"sites": 11, "mean": {"HSE06, relaxed": 0.9}, "standard_deviation": {"HSE06, relaxed": 0.17}, "least": {"HSE06, relaxed": 0.68}, "most": {"HSE06, relaxed": 1.3}}, "the correlation energy U, which is the second electron's level less the first's, in eV": {"sites": 12, "mean": {"HSE06, relaxed": -0.8}, "standard_deviation": {"HSE06, relaxed": 0.31}, "least": {"HSE06, relaxed": -1.18}, "most": {"HSE06, relaxed": -0.1}}, "the formation energy at charge 0, in eV": {"sites": 12, "mean": {"r²SCAN": 0.62, "HSE06": 0.81, "DD-PBE0": 0.8, "HISS": 0.69, "HSE06, relaxed": 0.79}, "standard_deviation": {"r²SCAN": 0.22, "HSE06": 0.22, "DD-PBE0": 0.22, "HISS": 0.23, "HSE06, relaxed": 0.22}, "least": {"r²SCAN": 0.24, "HSE06": 0.43, "DD-PBE0": 0.42, "HISS": 0.32, "HSE06, relaxed": 0.42}, "most": {"r²SCAN": 0.89}}, "the formation energy at charge −1, in eV": {"sites": 11, "mean": {"HSE06, relaxed": 0.43}, "standard_deviation": {"HSE06, relaxed": 0.33}, "least": {"HSE06, relaxed": -0.24}, "most": {"HSE06, relaxed": 0.84}}, "the formation energy at charge −2, in eV": {"sites": 11, "mean": {"r²SCAN": -0.52, "HSE06": -0.67, "DD-PBE0": -1.32, "HISS": -1.67, "HSE06, relaxed": -0.71}, "standard_deviation": {"r²SCAN": 0.43, "HSE06": 0.43, "DD-PBE0": 0.44, "HISS": 0.45, "HSE06, relaxed": 0.44}, "least": {"r²SCAN": -1.1, "HSE06": -1.27, "DD-PBE0": -1.92, "HISS": -2.24, "HSE06, relaxed": -1.32}, "most": {"r²SCAN": 0.28, "HSE06": 0.15, "DD-PBE0": -0.5, "HISS": -0.81, "HSE06, relaxed": 0.1}}}